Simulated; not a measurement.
{"formula": "Er2Sn2O7", "space_group": "Fd-3m", "property": "Mössbauer parameters", "of": {"nucleus": "119Sn"}, "method": {"name": "r²SCAN", "program": "our DFT code", "known_error": "In our tests its isomer shifts missed 27 measured ones by 0.12 mm/s on average, and its splittings were typically a quarter off, and too large for tin(II)."}, "notes": ["The parameters are for atoms at rest. Velocities are for the γ ray of 23.87 keV. The splitting has the sign of eQVzz, for the excited level's tabulated quadrupole moment Q of −132 mb (Stone, IAEA, INDC(NDS)-0833, 2021).", "The isomer shift is against CaSnO₃ or SnO₂, from the density at the nucleus by a straight line that is fitted to the measured shifts of 27 sites. How well it ranks similar crystals hasn't been tested. Any hyperfine field from the 4f moments of Er is left out.", "Spin–orbit coupling is left out, which can move the gradients at and beside Sn. In our tests it moved some heavy elements' by next to nothing, and Bi's in Bi₂Se₃ by over half.", "The remaining notes are on the crystal's structure and ground state.", "Er is calculated as trivalent, with its 4f electrons held in the core, so their moment and levels are left out. Its PAW file is pslibrary's, regenerated with an added f projector that was set by agreement with VASP.", "The gap in r²SCAN is usually too narrow, but the 4f levels that are left out, above all Pr's and Tb's, can really lie inside a wide gap, and make the real one narrower still.", "The ground state's values with spin–orbit coupling are our DFT code's without it, plus the changes that VASP finds in r²SCAN, since our DFT code can't add it with our PAW files that hold 4f electrons in the core."], "values": {"sites": {"Sn": {"isomer_shift_mm_per_s": 0.11, "quadrupole_splitting_mm_per_s": -0.87, "Vzz_1e21_V_per_m2": 10.5, "asymmetry": 0, "Vzz_axis": "along ⟨111⟩"}}}, "structure": {"origin_choice": 2, "cell": {"a": 10.328}, "sites": [["Er", "16c", 0, 0, 0], ["Sn", "16d", 0.5, 0.5, 0.5], ["O", "8a", 0.125, 0.125, 0.125], ["O", "48f", 0.4105, 0.125, 0.125]], "relaxed_in": "r²SCAN", "starting_structure": "a calculated one from the Materials Project"}, "ground_state": {"method": "r²SCAN", "program": "our DFT code", "energy_above_hull_meV_per_atom": 0, "magnetic_order_without_4f_moments": "none"}, "notes_on_the_results": {"notes": ["By Löwdin's projections, Sn's valence shell holds 0.81 s and 1.49 p electrons, of which the p orbital along the axis of Vzz holds 0.48 electrons, and the two across it 0.50 each on average. These counts move charge from anions to cations, so they compare only between sites with like neighbours, and to about 0.03 electron. In our tests an imbalance of under 0.2 electron followed the gradient poorly. In a few test crystals an s electron was worth about +3.6 mm/s of shift, and a p electron −0.4."]}, "run_times": {"this_property": ["Our DFT code, r²SCAN single point with electric field gradients (22 atoms, 5×5×5 k-mesh): 8 s on 4 vCPUs (AMD EPYC).", "Our DFT code, r²SCAN single point (22 atoms, 5×5×5 k-mesh): 14 s on 4 vCPUs (AMD EPYC).", "Together these used 88 vCPU-seconds."]}}